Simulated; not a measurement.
{"fragment": "H", "formula": "H", "covered_by": "Cl*, 2 in the cell, or 1.9 a nm²", "face": "δ-Ni₂Si(100)", "about": "Part of a network of reactions for the thermal atomic layer deposition of Ni2Si on itself. The slab was cut from the crystal at rev-vdW-DF2's lattice (a = 5.016, b = 3.715, c = 7.040 Å), and is 6.9 Å thick, with its lowest 44% of atoms held and Ni outermost. In rev-vdW-DF2 it had the lowest surface energy, by only 1 to 3%, of 57 endings of 9 low-index faces that aren't polar, each in its smallest cell, at chemical potentials midway between those of the film's equilibria with its two neighbouring solids. In rev-vdW-DF2's tests of this slab with Cl, CO and an adatom, a finer k-mesh than the energies' moved an energy of adsorption by up to 0.007 eV (0.5%), a wider cell (where the site was the same) by 0.009 eV (0.7%), and more held layers by 0.07 eV (5.0%), where the percentages are of those energies' mean size. The film is taken to be this form of the crystal, though it may grow in another, or be amorphous.", "method": "Plane-wave PAW DFT in our DFT code. rev-vdW-DF2 made the structures and vibrations, from starts that learned potentials proposed, and r²SCAN+rVV10, optB88-vdW and RPBE are single points on those structures. optB88-vdW is close kin to rev-vdW-DF2, so their agreement shows little. RPBE has no dispersion, so it binds large fragments too weakly, to the slab and to each other. A star marks what is adsorbed. Energies are electronic, with no zero-point energy unless they say so. PET-MAD ran with D3 dispersion. The slab is Ni48Si24, with its lowest 32 atoms held, in a cell of 1.05 nm² by 22.5 Å, with a dipole correction. Its k-mesh is 2×2 shifted for structures and 3×3 for energies, which are extrapolated from a Gaussian smearing of 0.2 eV. Each energy had a search for lower electronic states. rev-vdW-DF2's also tested for a magnet, and the other methods have spin only where it found one. In a bond or a structure the slab's atoms are marked (s) and the layer's (l), and z is from the slab's highest atom under the layer alone. Atoms count as bonded within 1.22 times the sum of their covalent radii plus 0.1 Å, and hollows of different stacking aren't told apart. Wavenumbers are with the slab held still, so by the reduced mass the stretch of a bond to one of its atoms is too low, by up to about half where that atom is much the lighter. The layer is held still too, so the stretch of a heavy atom's bond to one of its light atoms can be several times too low. The layer's copies are spectators, and whatever the equation names is added to them. Every structure has that same count, which stay whole on the slab but are arranged anew, and its energy is taken against the layer alone, as its own search arranged it, which needn't be the lowest way. What is added can squeeze the spectators into the rest of a small cell, which can cost more than on a wide face at this coverage. Only a metal atom that is added, bare or in a complex, may bond to spectators, and not if one of its ligands is their like. Any other bond to one counts as another species, and so as another step. Whether such a layer would form, or last at a process's temperature, isn't tested here.", "the_layer_alone_in_rev-vdW-DF2": {"copies_by_their_bonds": {"Cl to 2 Ni": 2}}, "known_errors": ["Against 9 binding energies of H, O and small molecules on Ru, Rh and Ir, derived from measurements, the mean absolute error was 0.33 eV (29% of the mean size) in rev-vdW-DF2, 0.49 (43%) in r²SCAN+rVV10, 0.33 (29%) in optB88-vdW and 0.29 (25%) in RPBE. In rev-vdW-DF2, all of them were too strong. RPBE's error is mostly that of NH₃ and two alkanes, which it binds too weakly or not at all. In rev-vdW-DF2, 7 differences between them of over 0.2 eV (0.61 on average) were 25% off, and 100% had the right sign. So rev-vdW-DF2 missed our pass mark (0.2 eV and 25%, with differences under 50% off and 85% right in sign). Trends between faces are barely tested. No measured case had a halogen, a precursor or a large ligand, or was on Mo or a compound.", "That check is of clean faces. Among spectators only two values were checked, water's binding among O on Ru and CO's barrier to burning among O on Rh (with 0.44 of a layer, against the measured 0.5), and the mean absolute error was 0.18 eV (20% of the mean size) in rev-vdW-DF2, 0.33 (37%) in r²SCAN+rVV10, 0.18 (21%) in optB88-vdW and 0.27 (30%) in RPBE. These are too few for a pass.", "A lower arrangement may exist. A fragment that is no step's reactant has seldom had such a start.", "Of 161 random states and tops on covered faces, a search twice as long from another seed found one lower by over 0.1 eV for 29 (18%), by 1.12 eV at most, and only a higher one for 25. It found one for 1 of the 2 that had none.", "In 14 random cases with no spin in the narrower cells, VASP's r²SCAN+rVV10 gave the saddles' heights over their two ends within 0.008 eV of this program's on average (1.0% of their mean size), and 0.04 eV at worst."], "search": "The learned potential PET-MAD relaxed 64 starts, and then 32 changes to the lowest. Another learned potential relaxed the lowest again. DFT relaxed 5 of the proposed structures.", "reaction": "0.5 H2(g) → H*", "its_energy_eV": {"covered": {"rev-vdW-DF2": -0.19, "r²SCAN+rVV10": -0.29, "optB88-vdW": -0.14, "RPBE": -0.07, "range": "0.22 eV, 128% of their mean size (0.15 eV without RPBE)", "signs": "agree"}, "clean": {"rev-vdW-DF2": -0.27, "r²SCAN+rVV10": -0.34, "optB88-vdW": -0.22, "RPBE": -0.18}}, "rise_from_the_clean_face_eV": {"rev-vdW-DF2": 0.08, "r²SCAN+rVV10": 0.05, "optB88-vdW": 0.08, "RPBE": 0.11, "range": "0.06 eV, of values near zero (0.03 eV without RPBE)", "signs": "agree"}, "in_rev-vdW-DF2": {"bonded": "H to 2 Ni", "bonded_on_the_clean_face": "H to 2 Ni", "bonds_to_the_slab_Å": {"H1–Ni(s)": [1.61, 1.68]}, "bader_charge_e": -0.2, "work_function_eV": {"the_layer_alone": 5.47, "with_it": 5.51}, "wavenumbers_cm-1": "316 1056 1362", "to_the_nearest_spectators_Å": ["H1–Cl(l) 2.87", "H1–Cl(l) 5.70"], "structure_Å": "H1 0.00 0.00 0.71; Ni(s) 0.60 0.69 -0.62; Ni(s) -0.90 -1.26 0.07; Cl(l) 0.08 -2.73 1.59; Cl(l) 5.00 2.60 1.56"}, "run_times": ["a search for a fragment's layers with the learned potential PET-MAD (86 atoms): 2,637 s on 16 vCPUs (AMD EPYC).", "anneals by molecular dynamics, and relaxations with a learned potential, and not DFT (74 atoms): 110 s on one shared H100.", "relaxations with a learned potential, and not DFT, 2 runs (74 to 75 atoms): 1 s each on one shared H100.", "rev-vdW-DF2 relaxation of a slab in our DFT code, 10 runs (74 to 75 atoms): 41 to 90 s each on 16 vCPUs (AMD EPYC, Intel Xeon).", "rev-vdW-DF2 single point on a slab in our DFT code, with a search for lower electronic states, 4 runs (74 to 75 atoms): 25 to 239 s each on 16 vCPUs (AMD EPYC).", "a search for a fragment's poses with the learned potential PET-MAD (73 atoms): 54 s on 16 vCPUs (AMD EPYC).", "a search for a fragment's poses among spectators with the learned potential PET-MAD (75 atoms): 143 s on 16 vCPUs (Intel Xeon).", "r²SCAN+rVV10 single point on a slab in our DFT code, with a search for lower electronic states, 2 runs (74 to 75 atoms): 150 to 173 s each on 16 vCPUs (AMD EPYC, Intel Xeon).", "optB88-vdW single point on a slab in our DFT code, with a search for lower electronic states, 2 runs (74 to 75 atoms): 43 to 59 s each on 16 vCPUs (AMD EPYC, Intel Xeon).", "RPBE single point on a slab in our DFT code, with a search for lower electronic states, 2 runs (74 to 75 atoms): 42 to 46 s each on 16 vCPUs (AMD EPYC, Intel Xeon).", "rev-vdW-DF2 force constants of an adsorbate by finite differences in our DFT code (75 atoms): 172 s on 16 vCPUs (Intel Xeon)."]}